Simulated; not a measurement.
{"formula": "SnBiAsS", "space_group": "Pmm2", "property": "Mössbauer parameters", "of": {"nucleus": "119Sn"}, "method": {"name": "r²SCAN+rVV10", "program": "dft", "known_error": "In our tests its isomer shifts missed 27 measured ones by 0.12 mm/s on average, and its splittings were typically a quarter off, and too large for tin(II)."}, "notes": ["The parameters are for atoms at rest. Velocities are for the γ ray of 23.87 keV. The splitting has the sign of eQVzz, for the excited level's tabulated quadrupole moment Q of −132 mb (Stone, IAEA, INDC(NDS)-0833, 2021).", "The isomer shift is against CaSnO₃ or SnO₂, from the density at the nucleus by a straight line that is fitted to the measured shifts of 27 sites. How well it ranks similar crystals hasn't been tested.", "Spin–orbit coupling is left out, which can move the gradients at and beside Sn and Bi. In our tests it moved some heavy elements' by next to nothing, and Bi's in Bi₂Se₃ by over half."], "structure": {"cell": {"a": 4.09, "b": 5.862, "c": 4.353}, "sites": [["Sn", "1a", 0, 0, 0], ["Bi", "1d", 0.5, 0.5, 0.4945], ["As", "1b", 0, 0.5, 0.0665], ["S", "1c", 0.5, 0, 0.5892]], "relaxed_in": "r²SCAN+rVV10", "starting_structure": "a calculated one from the Alexandria database"}, "values": {"sites": {"Sn": {"isomer_shift_mm_per_s": 3.39, "quadrupole_splitting_mm_per_s": 1.02, "Vzz_1e21_V_per_m2": -12.2, "asymmetry": 0.23, "Vzz_axis": "along b (towards a neighbouring As)"}}}, "ground_state": {"method": "r²SCAN+rVV10", "program": "dft", "energy_above_hull_meV_per_atom": 75, "magnetic_order": "none"}, "notes_on_the_results": {"notes": ["By Löwdin's projections, Sn's valence shell holds 1.81 s and 1.84 p electrons, of which the p orbital along the axis of Vzz holds 0.71 electrons, and the two across it 0.56 each on average. These counts move charge from anions to cations, so they compare only between sites with like neighbours, and to about 0.03 electron. In our tests an imbalance of under 0.2 electron followed the gradient poorly. In a few test crystals an s electron was worth about +3.6 mm/s of shift, and a p electron −0.4.", "The remaining notes are on the crystal's structure and ground state.", "Spin–orbit coupling takes the ground state's density of states at the Fermi level from 0.06 to 0.09 per eV per atom."]}, "run_times": {"this_property": ["r²SCAN+rVV10 single point with electric field gradients, 2 runs (4 atoms): 26 s (3,640 k-points) and 43 s (9,520 k-points) on 16 vCPUs (Intel Xeon).", "r²SCAN+rVV10 single point (4 atoms, 1,936 k-points): 15 s on 16 vCPUs (Intel Xeon).", "Together these used 22 vCPU-minutes."]}}